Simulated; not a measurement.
{"formula": "CsRh5Se8", "space_group": "C2/m", "property": "effective masses", "method": {"name": "r²SCAN without spin–orbit coupling or phonons, as the bare bands' conductivity masses, averaged over each edge's carriers at 300 K", "program": "The DFT code and BoltzTraP2 26.3.1", "known_error": "We have no test on the edges of a gap that may lie between d levels, whose masses depend strongly on the functional."}, "notes": ["A carrier's mass is the harmonic mean over directions.", "The distance to the next band is the least at one k-point, among the states within 0.1 eV of the edge.", "Coordinates of k are in the reciprocal axes of the conventional cell."], "caution": "Some of these results are doubtful; see the notes after them.", "values": {"electron_mass_mₑ": 1.0, "electron_masses_by_direction_mₑ": {"at 22° from [101]": 0.53, "along b": 0.92, "at 19° from [10−1]": 45}, "electron_density_of_states_mass_mₑ": 3.7, "effective_density_of_conduction_states_at_300_K_per_cm3": 1.8e+20, "conduction_bottom_at": "near k = (0.29, 0.39, 0.37)", "distance_to_the_next_conduction_band_eV": 0.22, "hole_mass_mₑ": 1.2, "hole_masses_by_direction_mₑ": {"at 2° from [10−1]": 0.51, "along b": 2.4, "at 24° from the normal to the ab plane": 4.6}, "hole_density_of_states_mass_mₑ": 1.9, "effective_density_of_valence_states_at_300_K_per_cm3": 6.4e+19, "valence_top_at": "zone-boundary point k = (1, 0, −0.5)", "distance_to_the_next_valence_band_eV": 0.19}, "structure": {"cell": {"a": 19.11, "b": 3.706, "c": 8.958, "beta": 105.13}, "sites": [["Cs", "2a", 0, 0, 0], ["Rh", "2d", 0, 0.5, 0.5], ["Rh", "4i", 0.1603, 0, 0.4777], ["Rh", "4i", 0.2031, 0, 0.8276], ["Se", "4i", 0.0759, 0, 0.6407], ["Se", "4i", 0.2619, 0, 0.3452], ["Se", "4i", 0.3231, 0, 0.0131], ["Se", "4i", 0.411, 0, 0.6629]], "relaxed_in": "r²SCAN", "starting_structure": "a calculated one from the Alexandria database"}, "ground_state": {"method": "r²SCAN", "program": "dft", "energy_above_hull_meV_per_atom": 0, "magnetic_order": "none"}, "notes_on_the_results": {"notes": ["The gap of these bands, 0.23 eV, is well under HSE06's with spin–orbit coupling, 0.79, but HSE06 can overstate the gaps of such compounds, so either may be the nearer.", "The remaining notes are on the crystal's structure and ground state.", "In r²SCAN, a gap as narrow as this crystal's is often half the real one, or less."]}, "run_times": {"this_property": ["r²SCAN single point with band energies, 6 runs (14 atoms, 96 k-points): from 13 s (bands at 60 k-points) to 53 s (bands at 320 k-points) on 16 vCPUs (Intel Xeon), summing to 3.9 min.", "r²SCAN single point with band energies (14 atoms, 96 k-points, bands at 1 k-point): 24 s on 4 vCPUs (Intel Xeon).", "BoltzTraP2, band interpolation and Boltzmann transport (14 atoms, 6 bands, 679 irreducible k-points): 23 s on 4 vCPUs (AMD EPYC).", "Together these used 66 vCPU-minutes."]}}